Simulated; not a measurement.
{"formula": "La2InGaSe5", "space_group": "Cmc2_1", "property": "spin–orbit splittings at the band edges", "method": {"name": "r²SCAN with spin–orbit coupling", "program": "dft", "known_error": "In our tests on 11 semiconductors with no atom heavier than tellurium, r²SCAN's split-off energies were typically 5% under the measured ones (in Carrier and Wei, arXiv:cond-mat/0403409), while its gaps are usually too narrow, and its spin splittings have had only one test against measurement (Sakano et al., arXiv:1205.3005)."}, "notes": ["The bands, and so the gap, were made self-consistent with spin–orbit coupling, with no atom moved.", "Coordinates of k are in the reciprocal axes of the conventional cell."], "caution": "The crystal's structure or ground state is in some doubt; see the notes after the results.", "values": {"r²SCAN_gap_without_the_coupling_eV": 0.57, "r²SCAN_gap_with_the_coupling_eV": 0.56, "valence_top_at": "near k = (0, 0, 0.33)", "conduction_bottom_at": "Γ", "valence_spin_splitting_meV": 0, "conduction_spin_splitting_meV": 0, "conduction_spin_splitting_coefficient_α_eV_Å": 0.26}, "structure": {"cell": {"a": 4.035, "b": 21.057, "c": 11.903}, "sites": [["La", "4a", 0, 0.0896, 0], ["La", "4a", 0, 0.1198, 0.3717], ["In", "4a", 0, 0.2229, 0.6643], ["Ga", "4a", 0, 0.4365, 0.2388], ["Se", "4a", 0, 0.048, 0.6239], ["Se", "4a", 0, 0.3, 0.9764], ["Se", "4a", 0, 0.3425, 0.3497], ["Se", "4a", 0, 0.3756, 0.6737], ["Se", "4a", 0, 0.4919, 0.8998]], "relaxed_in": "r²SCAN+rVV10", "starting_structure": "a calculated one from the Alexandria database"}, "ground_state": {"method": "r²SCAN+rVV10", "program": "dft", "energy_above_hull_meV_per_atom": 115, "magnetic_order": "none"}, "notes_on_the_results": {"notes": ["Without the coupling, neither edge is a threefold level that lies clear of the other bands, so no split-off energy is given.", "Spins at the valence edge: the band's two branches lie within 1 meV of each other. The edge lies 0.088 Å⁻¹ from the zone-boundary point k = (0, 0, 0.5), where time reversal makes them meet, and 75 meV higher than the band there. That is more than the splitting, so the edge has been moved by something else, and no linear coefficient describes it.", "Spins at the conduction edge: the band's two branches lie within 1 meV of each other. Near Γ they part by 2αk, with a linear coefficient α of 0.26 eV Å along [1 0 0], 0.07 along [0 1 0], and next to nothing at right angles to both. The spins keep mostly to one axis, along [0 1 0]. Their component along it makes up 94% of their squared length, with each direction of k weighted by its splitting squared. Rashba's pattern makes up 74% of the spins' squared length, with the same weights.", "The remaining notes are on the crystal's structure and ground state.", "At its size, the gap in r²SCAN+rVV10 is typically 20 to 40% too narrow, by our tests, and can be under half the real one."]}, "run_times": {"this_property": ["r²SCAN single point, 2 runs (18 atoms): 31 s (20 k-points) and 52 s (80 k-points) on 4 vCPUs (AMD EPYC).", "r²SCAN single point with band energies, 2 runs (18 atoms, 80 k-points): 27 s (bands at 11 k-points) and 39 s (bands at 70 k-points) on 16 vCPUs (AMD EPYC).", "r²SCAN+SOC single point with band energies (18 atoms, 40 k-points, with a search for the band edges over many further k-points): 3.0 min on 16 vCPUs (AMD EPYC).", "Together these used 71 vCPU-minutes."]}}